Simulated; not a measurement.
{"formula": "ZrSe5", "space_group": "Cmcm", "property": "electric field gradients and quadrupole couplings", "method": {"name": "r²SCAN+rVV10", "program": "dft", "known_error": "These runs use's own PAW data, which differ from the ground state's."}, "notes": ["The gradients are for atoms at rest. Vzz is the tensor's principal value of largest size. A coupling is the size of eQVzz/h, for the isotope's tabulated quadrupole moment Q (Stone, IAEA, INDC(NDS)-0833, 2021). A site's number counts its element's sites in the structure's order."], "caution": "Some of these results are doubtful; see the notes after them.", "values": {"sites": {"Zr": {"Vzz_1e21_V_per_m2": -1.97, "asymmetry": 0.5, "Vzz_axis": "along c", "isotope": "91Zr", "quadrupole_coupling_size_MHz": 8.39, "highest_NQR_line_MHz": 2.41}, "Se1": {"Vzz_1e21_V_per_m2": -15.1, "asymmetry": 0.93}, "Se2": {"Vzz_1e21_V_per_m2": -49.7, "asymmetry": 0.11}, "Se3": {"Vzz_1e21_V_per_m2": 51.7, "asymmetry": 0.05}}}, "structure": {"cell": {"a": 3.704, "b": 13.807, "c": 12.354}, "sites": [["Zr", "4c", 0, 0.1762, 0.25], ["Se", "4c", 0, 0.8221, 0.25], ["Se", "8f", 0, 0.2825, 0.0602], ["Se", "8f", 0, 0.441, 0.6541]], "relaxed_in": "r²SCAN+rVV10", "starting_structure": "a calculated one, made by putting other elements into a structure from the Materials Project or the Crystallography Open Database and relaxing it with the learned potential PET-OMat"}, "ground_state": {"method": "r²SCAN+rVV10", "program": "dft", "energy_above_hull_meV_per_atom": 37, "magnetic_order": "none"}, "notes_on_the_results": {"notes": ["At Se1, Se2 and Se3, a coarser mesh of k-points may change the gradient by up to a quarter, or by 0.04 × 10²¹ V/m² where it is small.", "Where the asymmetry is near 1, Vzz's sign and axis say little.", "The remaining notes are on the crystal's structure and ground state.", "The ground state's bands, in r²SCAN+rVV10, touch or overlap only slightly, and that functional can close a real gap."]}, "run_times": {"this_property": ["r²SCAN+rVV10 single point with electric field gradients (12 atoms, 648 k-points): 84 s on 4 vCPUs (Intel Xeon).", "r²SCAN+rVV10 single point with electric field gradients on a coarser k-mesh as a check (12 atoms, 324 k-points): 75 s on 4 vCPUs (Intel Xeon).", "Together these used 11 vCPU-minutes."]}}